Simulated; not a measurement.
{"formula": "Cs2ZnS2", "space_group": "Ibam", "property": "orbital make-up of the electronic states", "method": {"name": "r²SCAN+rVV10, with Löwdin's projections of the states", "program": "our DFT code", "known_error": "In our tests on 61 crystals, our DFT code and VASP agreed within 0.05 eV on a centre and 1 point on a share nine times in ten, but another choice of orbitals often changes a share by 10 to 60% of itself, and typically moves a centre by 0.1 eV, or by 0.3 for an early metal's d and 0.7 for a metal's p."}, "notes": ["Our DFT code projects the states on free atoms' orbitals, made orthogonal by Löwdin's method, and our own script averages over energy, so counts and shares are approximate.", "A shell's centre is the mean energy of the middle 80% of its filled states, over all its element's atoms, and its marks are the means around their 10% and 90% points. Its count includes its share of the bonds, so a formally empty shell has one too.", "In our tests against measurement (in arXiv:1505.05245 and arXiv:2007.11150), r²SCAN put the d states of Zn and Cd 1.6 to 3.2 eV too high.", "Energies are from the valence-band top, and states are counted down to −17 eV. A shell may have gaps between its marks, so its centre is a mean and needn't be a level. Weight in a distant band can pull a mark far out, and the centre too.", "The shares of the highest filled and the lowest empty state are means over any states that are degenerate with them. Those within 0.3 eV can differ, since a flatter band nearby can outweigh that state.", "The empty d shell of Cs isn't projected on, so the other atoms' shares take in part of that weight.", "These states are calculated without spin–orbit coupling, which would split Cs 5p.", "The remaining notes are on the crystal's structure and ground state.", "The gap in r²SCAN+rVV10 is typically 20 to 30% too narrow, by our tests."], "caution": "Some of these results are doubtful; see the notes after them.", "values": {"filled_shells": {"Cs 5p": {"electrons_per_atom": 6.0, "centre_eV": -8.13, "lower_mark_eV": -8.6, "upper_mark_eV": -7.8}, "Zn 3d": {"electrons_per_atom": 10.0, "centre_eV": -5.61, "lower_mark_eV": -5.8, "upper_mark_eV": -5.2}, "S 3p": {"electrons_per_atom": 5.3, "centre_eV": -1.2, "lower_mark_eV": -3.8, "upper_mark_eV": -0.2}}, "shares_within_0.3_eV_of_the_valence_band_top_percent": {"S 3p": 90, "Zn 3d": 4, "the rest": 5}, "shares_within_0.3_eV_of_the_conduction_band_bottom_percent": {"S 3p": 3, "the rest": 97}, "shares_of_the_highest_filled_state_percent": {"S 3p": 92, "Zn 3d": 4, "the rest": 4}, "shares_of_the_lowest_empty_state_percent": {"S 3p": 1, "the rest": 99}}, "structure": {"cell": {"a": 7.167, "b": 13.793, "c": 6.344}, "sites": [["Cs", "8j", 0.166, 0.3507, 0], ["Zn", "4a", 0, 0, 0.25], ["S", "8j", 0.1719, 0.0928, 0]], "relaxed_in": "r²SCAN+rVV10", "starting_structure": "a calculated one, made by putting other elements into a structure from the Materials Project or the Crystallography Open Database and relaxing it with the learned potential PET-OMat"}, "ground_state": {"method": "r²SCAN+rVV10", "program": "our DFT code", "energy_above_hull_meV_per_atom": 0, "magnetic_order": "none"}, "notes_on_the_results": {"notes": ["The highest energy at which Cs 5p holds most of the states is −7.66 eV, and the next band begins 1.75 eV above that.", "The rest of the states lies in shells that aren't named, such as most elements' outer s, or in no orbital, as between the atoms. At the conduction-band bottom it is so large that the named shells are a poor description. Most metals' empty p shells aren't projected on, so their neighbours' counts and shares take in part of that weight."]}, "run_times": {"this_property": ["Our DFT code, r²SCAN+rVV10 single point with density of states (10 atoms, 5×5×5 k-mesh, 10×10×10 k-mesh for the density of states): 45 s on 16 vCPUs (Intel Xeon)."]}}